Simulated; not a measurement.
{"formula": "Ba3CaSb2O9", "space_group": "P-3m1", "property": "elastic stiffness", "method": {"name": "r²SCAN, from the stresses under strains of about 1% with the atoms relaxed, at 0 K", "program": "dft", "known_error": "In our tests of r²SCAN on semiconductors and insulators without moments, the bulk modulus was typically 6% from the measured one (167 crystals), and the shear modulus 4%, mostly too high (57)."}, "notes": ["The constants are the independent ones, in Voigt's notation, with x along a and y in the plane of a and b.", "The first three moduli are a polycrystal's, as Hill's means of Reuss's and Voigt's bounds, and they give the sound speeds and the Debye temperature. The hydrostatic bulk modulus is a single crystal's, in the limit of zero pressure. The minimum conductivity is Cahill's estimate of what vibrations alone would carry in the same solid fully disordered, at high temperature, and isn't the crystal's.", "An elastically stable crystal can still have unstable vibrations.", "The values leave out spin–orbit coupling.", "The remaining notes are on the crystal's structure and ground state.", "The gap in r²SCAN is typically 20 to 30% too narrow, by our tests."], "caution": "The crystal's structure or ground state is in some doubt; see the notes after the results.", "structure": {"cell": {"a": 5.894, "c": 7.279}, "sites": [["Ba", "1a", 0, 0, 0], ["Ba", "2d", "1/3", "2/3", 0.3402], ["Ca", "1b", 0, 0, 0.5], ["Sb", "2d", "1/3", "2/3", 0.8348], ["O", "3e", 0.5, 0, 0], ["O", "6i", 0.1756, 0.8244, 0.6875]], "relaxed_in": "r²SCAN", "starting_structure": "a calculated one from the Alexandria database"}, "values": {"bulk_modulus_GPa": 127, "shear_modulus_GPa": 81.7, "young_modulus_GPa": 202, "poisson_ratio": 0.24, "elastically_stable": true, "elastic_constants_GPa": {"C11": 235, "C12": 72.2, "C13": 74.7, "C33": 233, "C44": 83.9, "C14": -4.8}, "density_g_per_cm3": 6.37, "hydrostatic_bulk_modulus_GPa": 127, "bulk_modulus_bounds_GPa": [127, 127], "shear_modulus_bounds_GPa": [81.6, 81.8], "universal_anisotropy_index": 0.02, "bulk_over_shear_modulus": 1.56, "young_moduli_along_x_y_z_GPa": [199, 199, 196], "linear_compressibilities_along_x_y_z_per_TPa": [2.62, 2.62, 2.62], "longitudinal_sound_speed_km_per_s": 6.09, "transverse_sound_speed_km_per_s": 3.58, "mean_sound_speed_km_per_s": 3.97, "debye_temperature_K": 484, "minimum_lattice_thermal_conductivity_W_per_m_K": 1.2}, "ground_state": {"method": "r²SCAN", "program": "dft", "energy_above_hull_meV_per_atom": 7, "magnetic_order": "none"}, "notes_on_the_results": {"notes": ["The remaining notes are on the crystal's structure and ground state.", "The crystal lies 7 meV per atom above another structure of this formula, a measured one (COD 2104082) in space group C2/c."]}, "run_times": {"this_property": ["r²SCAN relaxation in a fixed cell for the elastic constants, 5 runs (15 atoms, 100 k-points): from 6 s (3 steps) to 18 s (5 steps) on 16 vCPUs (Intel Xeon), summing to 62 s."]}}